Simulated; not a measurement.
{"material": "TaB on Si(110)", "family": "metallic compounds on silicon and germanium", "design": {"semiconductor": "Si", "face": "(110)", "contact": "TaB"}, "name": "TaB on Si(110)", "semiconductor": "Si", "semiconductor_face": "(110)", "contact": "TaB", "contact_structure": "relaxed from COD 2310099", "contact_space_group": "Cmcm", "spin": "none, so any magnetic order is left out", "terminating_element": null, "segregated_element": null, "method": "Periodic cells of alternating semiconductor and contact, each with two interfaces and its own orientation of the contact, which takes the strain. The learned potential PET-MAD chose each cell's endings and arrangement. Our DFT code then relaxed all but the semiconductor's middle in r²SCAN (PAW, 480 eV). A barrier joins r²SCAN's Fermi level to the bulk's HSE06 band edges through the electrostatic potential in that middle, with spin–orbit coupling in the valence edge. It and the interface energy are means of the cell's two interfaces. The interface energy is against the bulk semiconductor and the strained contact, whose strain energy is the learned potential's, at the chemical potentials given, and against the pure element for any added atoms. A relaxation has settled once its forces are under 0.12 eV/Å and the next step promises under 0.03 eV, or once they are under 0.35 eV/Å and two steps have gained under 0.03 eV.", "check_against_measurements": {"summary": "This method failed its comparison with measurements on such contacts. Against published barriers of 12 compound contacts on Si and Ge, half of them sputtered nitrides and most with one reading, it was 0.30 eV off (root mean square). The difference between two contacts was 0.36 eV off, which is worse than the 0.26 eV of predicting none, and had the right sign in only 7 of 18 pairs that differ by 0.2 eV or more. Three of the nitrides, including the worst miss, had an amorphous layer at the interface, which the calculation lacks, but it fails without them too. SiGe and interface energies are unchecked. So these values are this method's, and aren't known to be a real contact's.", "properties": {}}, "notes": ["with one cell, the barrier is that of the arrangement found, and another search could give a different one", "every interface is clean and at 0 K; the search lets the outer 3 to 4 Å of each crystal mix, which for a reactive metal can take up most or all of the contact, as that may be only 11 Å thick", "the search is short and can miss the lowest arrangement, and the barriers have no image lowering or band bending", "the k-mesh is shifted to leave out the zone's centre, so states at a band's very edge aren't sampled; a negative barrier means that the Fermi level lies in the band, and its size is rough", "VASP supplied the band edges' small steps from the k-mesh to the true extrema, and the spin–orbit shift"], "electron_barrier_eV": 0.5, "hole_barrier_eV": 0.62, "hse06_band_gap_eV": 1.12, "interface_energy_J_per_m2": 1.65, "values_are": "means over the cells", "cells_without_a_result": 0, "barrier_standard_error_eV": 0.14, "barrier_standard_error_is": "from the 0.14 eV by which such a contact's cells usually scatter", "chemical_potentials_against_the_elements_eV": {"Si": 0.0, "Ta": -0.88, "B": -0.88}, "cells": [{"contact_face": "(010)", "contact_strains_percent": [1.6, -0.4], "area_angstrom2": 62.8, "formula": "B36Si80Ta36", "electron_barrier_eV": 0.5, "hole_barrier_eV": 0.62, "interface_energy_J_per_m2": 1.65, "k_mesh": [4, 4, 1], "largest_force_eV_per_angstrom": 0.103, "relaxation_settled": true, "thickest_mixed_layer_angstrom": 0.0, "contact_atoms": 72, "contact_atoms_over_3.6_angstrom_from_the_semiconductors": 40, "structure_from_the_learned_potential": {"lattice_angstrom": [[3.846, 5.44, 0.0], [-7.693, 5.44, 0.0], [-3.223, 3.612, 38.222]], "species": ["Ta", "Ta", "Ta", "Ta", "Ta", "Ta", "B", "B", "B", "B", "B", "B", "B", "B", "B", "B", "B", "B", "Ta", "Ta", "Ta", "Ta", "Ta", "Ta", "Si", "Si", "Si", "Si", "Si", "Si", "Si", "Si", "Si", "Si", "Si", "Si", "Si", "Si", "Si", "Si", "Si", "Si", "Si", "Si", "Si", "Si", "Si", "Si", "Si", "Si", "Si", "Si", "Si", "Si", "Si", "Si", "Si", "Si", "Si", "Si", "Si", "Si", "Si", "Si", "Si", "Si", "Si", "Si", "Si", "Si", "Si", "Si", "Si", "Si", "Si", "Si", "Si", "Si", "Si", "Si", "Si", "Si", "Si", "Si", "Si", "Si", "Si", "Si", "Si", "Si", "Si", "Si", "Si", "Si", "Si", "Si", "Si", "Si", "Si", "Si", "Si", "Si", "Si", "Si", "Ta", "Ta", "Ta", "Ta", "Ta", "Ta", "B", "B", "B", "B", "B", "B", "B", "B", "B", "B", "B", "B", "Ta", "Ta", "Ta", "Ta", "Ta", "Ta", "Ta", "Ta", "Ta", "Ta", "Ta", "Ta", "B", "B", "B", "B", "B", "B", "B", "B", "B", "B", "B", "B", "Ta", "Ta", "Ta", "Ta", "Ta", "Ta"], "cartesian_positions_angstrom": [[-4.482, 3.863, -16.047], [-5.116, 8.393, -16.047], [-2.559, 6.582, -16.046], [-7.039, 5.674, -16.046], [0.01, 4.768, -16.034], [-1.915, 2.049, -16.034], [-4.8, 6.127, -15.303], [2.261, 5.22, -15.3], [-0.321, 7.035, -15.3], [0.333, 2.507, -15.293], [-2.24, 4.308, -15.293], [-2.876, 8.847, -15.286], [0.971, 6.126, -14.337], [-6.074, 7.028, -14.338], [-3.522, 5.226, -14.338], [-4.149, 9.755, -14.333], [-1.6, 7.938, -14.334], [-0.951, 3.407, -14.314], [-0.603, 1.14, -13.494], [-1.3, 5.673, -13.494], [-3.848, 7.482, -13.489], [-5.746, 4.77, -13.487], [1.334, 3.853, -13.472], [-3.236, 2.962, -13.472], [0.969, 6.128, -12.215], [-6.088, 7.094, -12.065], [-3.503, 5.159, -12.062], [-4.051, 9.765, -11.99], [-1.694, 7.923, -11.991], [-0.228, 4.321, -11.399], [-1.675, 2.494, -11.401], [-5.851, 6.666, -9.703], [-3.745, 5.589, -9.7], [-3.891, 10.67, -9.68], [-1.862, 7.026, -9.681], [1.98, 6.71, -9.446], [-0.041, 5.542, -9.444], [-5.811, 8.095, -7.771], [-3.791, 4.154, -7.772], [-3.879, 9.445, -7.703], [-1.877, 8.245, -7.7], [-1.911, 2.738, -7.629], [0.004, 4.073, -7.628], [-1.9, 6.828, -5.792], [-5.782, 6.783, -5.798], [-1.922, 1.357, -5.74], [-3.826, 5.461, -5.796], [-0.016, -0.024, -5.791], [0.007, 5.448, -5.737], [-3.846, 4.08, -3.846], [-3.846, 9.519, -3.846], [0.0, 4.08, -3.846], [-1.923, 8.159, -3.846], [1.923, 2.72, -3.846], [-1.923, 2.72, -3.846], [-1.923, 6.8, -1.923], [-5.77, 6.8, -1.923], [-1.923, 1.36, -1.923], [-3.846, 5.44, -1.923], [0.0, 0.0, -1.923], [0.0, 5.44, -1.923], [-3.846, 4.08, 0.0], [-3.846, 9.519, 0.0], [0.0, 4.08, 0.0], [-1.923, 8.159, 0.0], [1.923, 2.72, 0.0], [-1.923, 2.72, 0.0], [-1.923, 6.8, 1.923], [-5.77, 6.8, 1.923], [-1.923, 1.36, 1.923], [-3.846, 5.44, 1.923], [0.0, 0.0, 1.923], [0.0, 5.44, 1.923], [-3.846, 4.08, 3.846], [-3.846, 9.519, 3.846], [0.0, 4.08, 3.846], [-1.923, 8.159, 3.846], [1.923, 2.72, 3.846], [-1.923, 2.72, 3.846], [-1.929, 6.791, 5.736], [-5.755, 6.823, 5.789], [-1.944, 1.339, 5.796], [-3.848, 5.443, 5.738], [0.012, 0.016, 5.797], [-0.023, 5.412, 5.792], [-3.857, 4.061, 7.625], [-1.926, 8.166, 7.627], [-0.047, 3.996, 7.699], [1.954, 2.796, 7.697], [-3.805, 9.582, 7.769], [-1.978, 2.646, 7.771], [-3.908, 5.528, 9.441], [-1.886, 6.693, 9.442], [-5.727, 7.011, 9.673], [-0.063, 5.215, 9.68], [0.082, 0.136, 9.698], [1.822, 6.65, 9.699], [-4.096, 4.306, 11.395], [-1.698, 7.918, 11.392], [-5.569, 7.912, 11.987], [-0.219, 4.305, 11.988], [-3.52, 10.583, 12.06], [-2.267, 1.641, 12.064], [-2.895, 6.112, 12.215], [-3.259, 8.387, 13.467], [-2.533, 3.839, 13.468], [1.928, 4.757, 13.482], [-0.024, 2.028, 13.482], [-5.167, 5.659, 13.489], [-0.623, 6.566, 13.489], [-0.972, 8.832, 14.311], [-5.467, 7.924, 14.327], [-0.324, 4.301, 14.326], [-7.389, 5.212, 14.332], [1.598, 7.013, 14.334], [-2.896, 6.112, 14.335], [0.952, 3.392, 15.28], [-3.532, 2.492, 15.289], [-2.259, 9.734, 15.289], [-4.187, 7.02, 15.296], [-1.604, 5.206, 15.295], [2.874, 6.113, 15.298], [-1.934, 7.473, 16.03], [-3.855, 4.752, 16.03], [0.635, 5.658, 16.041], [-1.287, 2.938, 16.041], [-6.424, 6.566, 16.041], [-4.501, 9.287, 16.042], [-1.613, 5.208, 17.858], [-3.537, 2.488, 17.858], [-4.176, 7.02, 17.86], [-6.098, 4.3, 17.859], [0.953, 3.394, 17.862], [-0.97, 0.674, 17.862], [-3.856, 4.754, 18.587], [-1.933, 7.474, 18.588], [-6.42, 6.566, 18.59], [-4.497, 9.286, 18.589], [-1.292, 2.941, 18.588], [0.631, 5.661, 18.588], [-2.574, 3.847, 19.626], [-0.651, 6.567, 19.627], [-5.138, 5.66, 19.629], [-3.214, 8.38, 19.629], [-0.009, 2.033, 19.629], [1.914, 4.753, 19.628], [-4.817, 3.394, 20.358], [-2.895, 6.114, 20.359], [-7.381, 5.206, 20.359], [-5.457, 7.926, 20.359], [-2.254, 1.581, 20.356], [-0.33, 4.3, 20.356]]}, "structure_relaxed_in_r2scan": {"lattice_angstrom": [[3.846, 5.44, 0.0], [-7.693, 5.44, 0.0], [-3.222, 3.613, 38.159]], "species": ["Ta", "Ta", "Ta", "Ta", "Ta", "Ta", "B", "B", "B", "B", "B", "B", "B", "B", "B", "B", "B", "B", "Ta", "Ta", "Ta", "Ta", "Ta", "Ta", "Si", "Si", "Si", "Si", "Si", "Si", "Si", "Si", "Si", "Si", "Si", "Si", "Si", "Si", "Si", "Si", "Si", "Si", "Si", "Si", "Si", "Si", "Si", "Si", "Si", "Si", "Si", "Si", "Si", "Si", "Si", "Si", "Si", "Si", "Si", "Si", "Si", "Si", "Si", "Si", "Si", "Si", "Si", "Si", "Si", "Si", "Si", "Si", "Si", "Si", "Si", "Si", "Si", "Si", "Si", "Si", "Si", "Si", "Si", "Si", "Si", "Si", "Si", "Si", "Si", "Si", "Si", "Si", "Si", "Si", "Si", "Si", "Si", "Si", "Si", "Si", "Si", "Si", "Si", "Si", "Ta", "Ta", "Ta", "Ta", "Ta", "Ta", "B", "B", "B", "B", "B", "B", "B", "B", "B", "B", "B", "B", "Ta", "Ta", "Ta", "Ta", "Ta", "Ta", "Ta", "Ta", "Ta", "Ta", "Ta", "Ta", "B", "B", "B", "B", "B", "B", "B", "B", "B", "B", "B", "B", "Ta", "Ta", "Ta", "Ta", "Ta", "Ta"], "cartesian_positions_angstrom": [[-4.481, 3.859, -16.01], [-5.122, 8.391, -16.007], [-2.558, 6.575, -16.008], [-7.04, 5.682, -16.005], [0.01, 4.764, -15.996], [-1.916, 2.048, -15.995], [-4.801, 6.126, -15.272], [2.269, 5.216, -15.269], [-0.329, 7.035, -15.269], [0.33, 2.507, -15.239], [-2.238, 4.305, -15.242], [-2.876, 8.846, -15.259], [0.969, 6.126, -14.295], [-6.076, 7.03, -14.298], [-3.524, 5.222, -14.3], [-4.137, 9.754, -14.29], [-1.614, 7.936, -14.29], [-0.956, 3.408, -14.268], [-0.62, 1.132, -13.45], [-1.29, 5.674, -13.452], [-3.863, 7.474, -13.466], [-5.733, 4.776, -13.465], [1.353, 3.872, -13.434], [-3.257, 2.944, -13.434], [0.965, 6.127, -12.147], [-6.175, 7.139, -12.014], [-3.419, 5.112, -12.014], [-4.032, 9.763, -11.961], [-1.717, 7.933, -11.967], [-0.202, 4.283, -11.412], [-1.696, 2.521, -11.413], [-5.853, 6.662, -9.702], [-3.747, 5.584, -9.702], [-3.89, 10.658, -9.672], [-1.865, 7.03, -9.677], [1.973, 6.704, -9.46], [-0.036, 5.543, -9.461], [-5.82, 8.09, -7.773], [-3.785, 4.156, -7.773], [-3.886, 9.431, -7.696], [-1.872, 8.252, -7.697], [-1.913, 2.734, -7.639], [-0.0, 4.072, -7.639], [-1.897, 6.833, -5.795], [-5.786, 6.781, -5.803], [-1.921, 1.356, -5.746], [-3.823, 5.462, -5.801], [-0.02, -0.03, -5.793], [0.003, 5.447, -5.745], [-3.846, 4.08, -3.846], [-3.846, 9.519, -3.846], [0.0, 4.08, -3.846], [-1.923, 8.159, -3.846], [1.923, 2.72, -3.846], [-1.923, 2.72, -3.846], [-1.923, 6.8, -1.923], [-5.77, 6.8, -1.923], [-1.923, 1.36, -1.923], [-3.846, 5.44, -1.923], [0.0, 0.0, -1.923], [0.0, 5.44, -1.923], [-3.846, 4.08, 0.0], [-3.846, 9.519, 0.0], [0.0, 4.08, 0.0], [-1.923, 8.159, 0.0], [1.923, 2.72, 0.0], [-1.923, 2.72, 0.0], [-1.923, 6.8, 1.923], [-5.77, 6.8, 1.923], [-1.923, 1.36, 1.923], [-3.846, 5.44, 1.923], [0.0, 0.0, 1.923], [0.0, 5.44, 1.923], [-3.846, 4.08, 3.846], [-3.846, 9.519, 3.846], [0.0, 4.08, 3.846], [-1.923, 8.159, 3.846], [1.923, 2.72, 3.846], [-1.923, 2.72, 3.846], [-1.927, 6.793, 5.747], [-5.75, 6.83, 5.794], [-1.947, 1.338, 5.803], [-3.849, 5.443, 5.748], [0.017, 0.018, 5.804], [-0.026, 5.406, 5.796], [-3.857, 4.065, 7.643], [-1.923, 8.166, 7.643], [-0.051, 3.988, 7.7], [1.962, 2.807, 7.698], [-3.796, 9.588, 7.775], [-1.984, 2.644, 7.776], [-3.898, 5.535, 9.466], [-1.888, 6.696, 9.467], [-5.727, 7.022, 9.677], [-0.057, 5.209, 9.681], [0.084, 0.136, 9.706], [1.825, 6.656, 9.706], [-4.076, 4.28, 11.42], [-1.722, 7.957, 11.418], [-5.59, 7.919, 11.966], [-0.199, 4.303, 11.973], [-3.441, 10.541, 12.021], [-2.349, 1.688, 12.02], [-2.889, 6.113, 12.156], [-3.278, 8.368, 13.442], [-2.512, 3.857, 13.442], [1.94, 4.767, 13.475], [-0.038, 2.023, 13.473], [-5.15, 5.67, 13.458], [-0.635, 6.565, 13.46], [-0.968, 8.833, 14.276], [-5.48, 7.926, 14.298], [-0.309, 4.304, 14.298], [-7.386, 5.21, 14.306], [1.599, 7.019, 14.309], [-2.893, 6.115, 14.304], [0.951, 3.395, 15.268], [-3.533, 2.496, 15.25], [-2.254, 9.733, 15.246], [-4.194, 7.025, 15.278], [-1.595, 5.205, 15.278], [2.876, 6.114, 15.282], [-1.935, 7.477, 16.005], [-3.855, 4.753, 16.004], [0.634, 5.665, 16.017], [-1.29, 2.941, 16.02], [-6.424, 6.559, 16.015], [-4.496, 9.289, 16.017], [-1.61, 5.209, 17.833], [-3.534, 2.489, 17.835], [-4.176, 7.018, 17.837], [-6.1, 4.3, 17.837], [0.952, 3.394, 17.829], [-0.97, 0.673, 17.831], [-3.853, 4.754, 18.564], [-1.932, 7.472, 18.566], [-6.422, 6.567, 18.567], [-4.499, 9.286, 18.566], [-1.29, 2.94, 18.562], [0.633, 5.66, 18.564], [-2.571, 3.847, 19.604], [-0.648, 6.567, 19.606], [-5.14, 5.66, 19.607], [-3.215, 8.382, 19.606], [-0.01, 2.034, 19.609], [1.913, 4.754, 19.608], [-4.817, 3.396, 20.333], [-2.894, 6.113, 20.333], [-7.383, 5.205, 20.338], [-5.459, 7.925, 20.335], [-2.252, 1.58, 20.342], [-0.33, 4.302, 20.339]]}}], "run_times": ["structure search with the learned potential PET-MAD, 8 runs (94 to 210 atoms): 569 to 1,220 s each on 16 vCPUs (AMD EPYC, Intel Xeon).", "r²SCAN relaxation in our DFT code (152 atoms): 75 s on 16 vCPUs (AMD EPYC).", "r²SCAN single point in our DFT code (152 atoms): 325 s on 16 vCPUs (AMD EPYC)."]}